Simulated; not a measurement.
{"formula": "Tb2TiO5", "space_group": "Pnma", "property": "lattice thermal conductivity", "of": {"temperature_K": 300}, "method": {"name": "the phonons' Boltzmann equation with three-phonon, four-phonon and isotope scattering, and wave-like tunnelling between branches, on forces from r²SCAN", "program": "Our DFT code, phono3py 4.13 and FourPhonon 1.3, with our own scripts for the force constants", "known_error": "In our test of r²SCAN near 300 K on 44 crystals that are bonded in three dimensions, it lay typically 13% above single crystals' measured values and 50% above polycrystals', and one in ten was off by a factor of 2."}, "notes": ["The crystal is taken as perfectly ordered, and any mixing of its elements on one kind of site, as in a solid solution, would usually lower the conductivity, and greatly if their masses differ widely.", "The conductivity is a mean over directions, for the perfect lattice as it is at 0 K, whether or not that survives to this temperature.", "The force constants were fitted to the forces in 46 randomly displaced supercells, with Born charges found by perturbation theory in our DFT code with r²SCAN.", "The strongest bonds set the cubic forces' share, which says little of a loosely held atom.", "The carriers' medians are weighted by the heat that each mode carries, and that of the free path needn't be the product of the other two. These medians follow whichever modes still carry the heat, so more scattering can raise them.", "Branches are counted from the lowest at each wavevector.", "The phonons' mesh has 165 wavevectors, and a listed mode's share of the heat is that of all its equivalent wavevectors together. The modes nearest Γ also stand for the longer waves that the mesh misses, so their shares, and those of the lowest frequencies, depend on the mesh.", "Tunnelling between branches is in the conductivity, and is left out of the shares of the heat and of the medians.", "The 4f levels of Tb, which scatter phonons and hold heat in a real crystal, are left out.", "An element's sites are numbered in the order in which the structure lists them.", "Wavevectors q are in the reciprocal axes of the conventional cell.", "Our tests of these vibrations against measurement had no crystal with a partly filled 4f shell in the core.", "The remaining notes are on the crystal's structure and ground state.", "Tb is calculated as trivalent, with its 4f electrons held in the core, so their moment and levels are left out. Its PAW file is pslibrary's, regenerated with an added f projector that was set by agreement with VASP.", "Tb's filled 4f level can really lie above the anions' bands, and narrow the gap greatly.", "The gap in r²SCAN is usually too narrow, unless a real 4f level lies inside it."], "caution": "The crystal's structure or ground state is in some doubt; see the notes after the results.", "values": {"conductivity_W_per_m_K": 7.6, "conductivity_by_axis_W_per_m_K": {"a": 5.8, "b": 11, "c": 6.3}, "isotopically_pure_conductivity_W_per_m_K": 7.6, "conductivity_in_100_nm_grains_W_per_m_K": 4.2, "conductivity_by_axis_within_one_100_nm_grain_W_per_m_K": {"a": 3.1, "b": 6.3, "c": 3.3}, "frequency_below_which_heat_is_carried_in_100_nm_grains_cm-1": {"50%": 76, "90%": 264}, "percent_of_heat_by_the_lowest_three_branches_in_100_nm_grains": 49, "lattice_thermal_diffusivity_mm2_per_s": 3.2, "isochoric_heat_capacity_MJ_per_m3_K": 2.37, "heat_carriers": {"median_free_path_nm": 75, "median_speed_km_per_s": 3.0, "median_lifetime_ps": 23, "percent_of_heat_capacity_that_carries_half_the_heat": 0.52}, "frequency_below_which_heat_is_carried_cm-1": {"50%": 51, "90%": 138}, "percent_of_heat_by_frequency_cm-1": {"0 to 50": 49, "50 to 100": 34, "100 to 150": 7, "150 to 200": 3, "200 to 250": 1, "250 to 300": 1, "over 300": 4}, "percent_of_heat_by_branch": {"1": 20, "2": 33, "3": 16, "4": 5, "5": 5, "6": 1, "7 to 96": 20}, "modes_that_carry_the_most_heat": [{"branch": 2, "at": "q = (0, 1/11, 0)", "equivalent_wavevectors": 2, "frequency_cm-1": 32, "speed_km_per_s": 3.7, "lifetime_ps": 160, "percent_of_heat": 6.7}, {"branch": 2, "at": "q = (0, 0, 1/3)", "equivalent_wavevectors": 2, "frequency_cm-1": 37, "speed_km_per_s": 3.5, "lifetime_ps": 120, "percent_of_heat": 5.4}, {"branch": 3, "at": "q = (1/5, 0, 0)", "equivalent_wavevectors": 2, "frequency_cm-1": 35, "speed_km_per_s": 5.4, "lifetime_ps": 82, "percent_of_heat": 5.0}, {"branch": 2, "at": "q = (1/5, 1/11, 0)", "equivalent_wavevectors": 4, "frequency_cm-1": 37, "speed_km_per_s": 3.4, "lifetime_ps": 64, "percent_of_heat": 3.6}, {"branch": 2, "at": "q = (1/5, 0, 1/3)", "equivalent_wavevectors": 4, "frequency_cm-1": 42, "speed_km_per_s": 3.2, "lifetime_ps": 56, "percent_of_heat": 3.5}, {"branch": 3, "at": "q = (0, 1/11, 0)", "equivalent_wavevectors": 2, "frequency_cm-1": 49, "speed_km_per_s": 5.7, "lifetime_ps": 33, "percent_of_heat": 3.2}, {"branch": 1, "at": "q = (1/5, 1/11, 0)", "equivalent_wavevectors": 4, "frequency_cm-1": 33, "speed_km_per_s": 3.0, "lifetime_ps": 63, "percent_of_heat": 2.7}, {"branch": 1, "at": "q = (1/5, 0, 1/3)", "equivalent_wavevectors": 4, "frequency_cm-1": 35, "speed_km_per_s": 2.8, "lifetime_ps": 52, "percent_of_heat": 2.4}], "heat_capacity_weighted_anharmonic_linewidth_percent_of_frequency": 2.1, "cubic_forces_at_classical_thermal_displacements_percent_of_harmonic": 14, "four_phonon_percent_of_heat_carrying_phonons_scattering": 3, "tunnelling_percent_of_conductivity": 7}, "structure": {"cell": {"a": 10.381, "b": 3.704, "c": 11.275}, "sites": [["Tb", "4c", 0.1145, 0.25, 0.2233], ["Tb", "4c", 0.1367, 0.25, 0.5558], ["Ti", "4c", 0.1745, 0.25, 0.8802], ["O", "4c", 0.008, 0.25, 0.8455], ["O", "4c", 0.2238, 0.25, 0.0419], ["O", "4c", 0.257, 0.25, 0.7298], ["O", "4c", 0.2643, 0.25, 0.3829], ["O", "4c", 0.4933, 0.25, 0.1049]], "relaxed_in": "r²SCAN", "starting_structure": "a calculated one from the Materials Project"}, "ground_state": {"method": "r²SCAN", "program": "our DFT code", "energy_above_hull_meV_per_atom": 0, "magnetic_order_without_4f_moments": "none"}, "notes_on_the_results": {"notes": ["The conductivity would be 3% higher without four-phonon scattering, and unchanged in the relaxation-time approximation.", "Our own correction for the longest sound waves, which phono3py's mesh samples poorly, gives 19% of the conductivity.", "The grains' walls are taken to scatter every phonon. The conductivity in grains includes 0.52 W/(m K) of tunnelling, which was calculated again with the walls' scattering added to the modes' widths. The values by axis within one grain include tunnelling.", "Tunnelling isn't calculated again for the mean values without four-phonon scattering and with one isotope of each element, but is held at 0.52 W/(m K).", "By the fitted force constants, the lowest optical mode at Γ is 74 cm⁻¹, with 65% of its kinetic energy on Tb (65% on Tb1), 18% on Ti and 17% on O; and the lowest mode of the waves that double the cell, at q = (0, 0, 1/2), is 45 cm⁻¹, moving the atoms mostly along a, with 73% of its kinetic energy on Tb (38% on Tb1 and 35% on Tb2), 17% on O and 10% on Ti. A mode can be low because its atoms are heavy, so these shares needn't show which atom is held most loosely.", "A separate calculation of its harmonic spectrum, by frozen waves, found no imaginary mode at its own wavevectors.", "The remaining notes are on the crystal's structure and ground state.", "Learned potentials relaxed some other structures of this formula and put them higher, and DFT didn't calculate them, so one may still be lower."]}, "run_times": {"this_property": ["Drawing of randomly displaced supercells: 3 s on 4 vCPUs (Intel Xeon).", "Our DFT code, r²SCAN single point, 50 runs: from 13 s (160 atoms, 1 k-point) to 68 s (160 atoms, 2×2×2 k-mesh) on 16 vCPUs, summing to 21 min.", "Our DFT code, r²SCAN DFPT permittivity and Born charges with their ground state (32 atoms, 24 k-points): 3.6 min on 16 vCPUs (AMD EPYC).", "phono3py and FourPhonon, phonon Boltzmann transport with three-phonon scattering and randomly sampled four-phonon processes, after a fit of force constants to given forces (32 atoms, 165 three-phonon q-points): 11 min on 16 vCPUs (AMD EPYC).", "Together these used 9.5 vCPU-hours."]}}